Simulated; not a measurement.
{"formula": "Cs2V4O9", "space_group": "P4_2/m", "property": "electric field gradients and quadrupole couplings", "method": {"name": "r²SCAN+U (U = 1 eV on V)", "program": "dft", "known_error": "In our tests on 74 crystals, none a known magnet or with a U, 83 quadrupole couplings lay typically 10% from the measured ones, but small ones can be far off, and in four salts with nearly degenerate d orbitals Fe's Mössbauer splittings were mostly 1.6 to 3 times too large."}, "notes": ["The gradients are for atoms at rest. Vzz is the tensor's principal value of largest size. A coupling is the size of eQVzz/h, for the isotope's tabulated quadrupole moment Q (Stone, IAEA, INDC(NDS)-0833, 2021). A site's number counts its element's sites in the structure's order.", "The gradients are those of the magnetic state, whose order, uneven filling of the orbitals or slight distortion can give a site a gradient or an asymmetry that the structure's symmetry forbids. Where it makes a site's atoms differ, the largest is given. An NQR line leaves out the hyperfine field of that order, which would split it.", "The remaining notes are on the crystal's structure and ground state.", "r²SCAN+U can choose the wrong magnetic order, or give one to a crystal that really has none.", "A U can give moments to a compound with one d electron that really has none, as it does the metal SrVO₃, and VO₂, whose ions really pair."], "caution": "Some of these results are doubtful; see the notes after them.", "structure": {"cell": {"a": 5.731, "c": 15.281}, "sites": [["Cs", "4j", 0.2516, 0.2707, 0], ["V", "8k", 0.1426, 0.2897, 0.2983], ["O", "2e", 0, 0, 0.25], ["O", "8k", 0.1849, 0.621, 0.2828], ["O", "8k", 0.2149, 0.2362, 0.3994]], "relaxed_in": "r²SCAN+U (U = 1 eV on V)", "starting_structure": "a calculated one from the Materials Project"}, "values": {"sites": {"Cs": {"Vzz_1e21_V_per_m2": 1.62, "asymmetry": 0.32, "isotope": "133Cs", "quadrupole_coupling_size_MHz": 0.135, "highest_NQR_line_MHz": 0.029}, "V": {"Vzz_1e21_V_per_m2": 7.24, "asymmetry": 0.12, "Vzz_axis": "towards a neighbouring O", "isotope": "51V", "quadrupole_coupling_size_MHz": 9.1, "highest_NQR_line_MHz": 1.95}, "O1": {"Vzz_1e21_V_per_m2": -1.92, "asymmetry": 0.0, "isotope": "17O", "quadrupole_coupling_size_MHz": 1.19, "highest_NQR_line_MHz": 0.357}, "O2": {"Vzz_1e21_V_per_m2": 2.39, "asymmetry": 0.69, "isotope": "17O", "quadrupole_coupling_size_MHz": 1.48, "highest_NQR_line_MHz": 0.412}, "O3": {"Vzz_1e21_V_per_m2": -0.7, "asymmetry": 0.93, "isotope": "17O", "quadrupole_coupling_size_MHz": 0.431, "highest_NQR_line_MHz": 0.115}}}, "ground_state": {"method": "r²SCAN+U", "program": "dft", "energy_above_hull_meV_per_atom": 0, "magnetic_order": "antiferromagnetic", "kind_of_order_is_decided_in_this_method": false}, "notes_on_the_results": {"notes": ["Among the atoms of V, Vzz lies along 4 different directions.", "By Löwdin's projections, V's d orbitals hold 3.29 electrons, and dxy + dx²−y² − (dxz + dyz)/2 − dz² is +0.35, with z along the axis of Vzz. These counts move charge from anions to cations, so they compare only between sites with like neighbours, and to about 0.03 electron. A positive imbalance makes Vzz more positive, but uneven p orbitals, which aren't counted, often outweigh it.", "Where the asymmetry is near 1, Vzz's sign and axis say little.", "The remaining notes are on the crystal's structure and ground state.", "The magnetic order is undecided, since the lowest states are too close to rank with confidence.", "The electrons with a U may settle in several states, and this is the lowest that a search found in this cell."]}, "run_times": {"this_property": ["r²SCAN+U single point with electric field gradients (60 atoms, 75 k-points, spin-polarised): 78 s on 16 vCPUs (AMD EPYC).", "r²SCAN+U single point (60 atoms, 75 k-points, spin-polarised): 1.8 min on 16 vCPUs (AMD EPYC).", "Together these used 50 vCPU-minutes."]}}